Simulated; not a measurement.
{"material": "amorphous SiO₂/largely crystalline HfO₂ with an oxide layer of 75% Mo and 25% La", "family": "dipole layers between amorphous silica and largely crystalline hafnia", "design": {"dopant": "Mo", "codopant": "La", "share": 25}, "added_cations_1e14_per_cm2": {"La": 1.81, "Mo": 5.44}, "method": "Learned potentials made this structure. NEP89 quenched the two films, and PET-MAD relaxed them, and then, with every mass set to 25 u, melted the middle of the stack at 5000 K, held it at 3200 K for 4.5 ps, cooled it to 1400 K in 9 ps and then to 100 K, and relaxed it. r²SCAN at 500 eV (PAW, Γ point, dipole correction) then relaxed it for up to 12 steps, towards 0.12 eV/Å. Atoms tagged 0 stayed where the potentials put them, and those tagged 2 moved as one body. The undoped stacks' and crystalline oxides' values were calculated beforehand in the DFT code, with the same PAW files. A threshold shift is the vacuum step of a blank, which is the same stack with a layer of HfO₂, less this stack's.", "check_against_measurements": "This method missed its check: for six elements, differences between mean shifts were 0.32 V off, where 0.25 was allowed and predicting no change gives 0.44. That supports a large change's direction, and not its size. The other quantities are unchecked. No measured shift was compared for Mo.", "limits": "There is no silicon channel, gate metal or fixed charge, and the layer was put at the interface by hand. The potentials have no explicit long-range electrostatics. PET-MAD's energies favour large dipoles more than r²SCAN's do, so it probably exaggerates differences between layers. The slab's free faces can set its gap. The melt's height is fixed by an assumed volume for each oxide, which the added thickness mostly repeats.", "note": "This is one small glass. Its step scatters from glass to glass by 0.6 to 1.2 V, depending on the layer, so only the mean of many is a prediction. A state's shares are as the DFT code divides it among the atoms, and another division would give other shares.", "zero_of_the_shifts": "The blank only adds HfO₂ to HfO₂, which should shift nothing, yet its vacuum step lies 0.26 ± 0.05 V from that of the stack with no layer, for an unknown cause. So the zero of these shifts is unsure by about that much, and those from the blank were mostly more negative than the measured ones.", "threshold_shift_of_all_cells_V": {"mean": -0.326, "standard_error": 0.084, "cells": 125, "mean_from_the_stack_with_no_layer": -0.053}, "r2SCAN": {"vacuum_step_hafnia_less_silica_eV": -2.093, "slab_gap_eV": 1.582, "highest_filled_state_shares": {"O": 0.94, "Si": 0.03, "Hf": 0.0, "La": 0.03, "Mo": 0.0}, "lowest_empty_state_shares": {"O": 0.36, "Si": 0.0, "Hf": 0.05, "La": 0.0, "Mo": 0.59}, "threshold_shift_V": 0.724, "largest_force_left_eV_per_angstrom": 0.118, "dopants": {"La": {"effective_coordination_number": 4.36, "oxygen_bond_angstrom": 2.326, "share_of_its_oxygens_on_Si": 0.5, "share_of_its_oxygens_on_Hf": 0.0}, "Mo": {"effective_coordination_number": 4.13, "oxygen_bond_angstrom": 1.791, "share_of_its_oxygens_on_Si": 0.12, "share_of_its_oxygens_on_Hf": 0.48}}, "Si_O_Si_bridges": 45, "oxygens_on_one_Si": 7, "O_O_bonds": 0}, "structure_from_the_learned_potentials": {"cell_angstrom": [10.5, 10.5, 31.0], "elements": "O O Si O O O O Si Si O O Si O O O Si O O Si Si Si O O Si O O O Si O O Si Si O O O O O Si Si O O O Si Si O O Si O O Si O O O O O O O O O Si O Si Si O O O O Si Si O O Si Hf O O O Hf Hf O O O Hf O Hf O Hf Hf O O Hf Hf O O O O Hf O O O O Hf Hf O Hf Hf O O O O O O O O O Hf Hf Hf Hf O O O O O Hf O O Hf O O O O Hf O O O Hf Hf O O O Hf O O O O O O O O O O La Mo O O O O O O O O Mo O O Mo Mo O O Mo O La Mo O", "tags": "10001011101011000110110111110011001110110101000100010101111001010000100011221212111121222222212221121212211211221112122212211111111212221122122111111111111111111111111111111", "positions_angstrom": [[8.605, 1.728, 11.219], [0.514, 7.755, 8.218], [7.578, 5.099, 6.256], [5.448, 2.96, 7.611], [10.209, 10.217, 11.041], [6.96, 9.418, 6.039], [7.85, 4.828, 11.962], [8.16, 1.413, 12.737], [3.517, 10.474, 9.556], [1.35, 4.02, 5.672], [1.362, 0.235, 12.92], [0.034, 3.964, 6.656], [0.46, 2.353, 10.46], [3.687, 9.88, 13.423], [3.249, 5.728, 5.902], [6.077, 6.374, 8.51], [7.47, 6.648, 5.683], [9.936, 5.932, 9.977], [9.908, 1.172, 10.353], [3.808, 7.034, 6.666], [4.714, 2.519, 11.291], [7.435, 2.686, 13.315], [5.039, 7.69, 5.838], [7.154, 9.116, 11.991], [7.777, 7.617, 12.043], [7.391, 9.711, 10.509], [5.762, 1.314, 10.81], [6.579, 4.202, 13.044], [6.71, 7.757, 7.943], [0.316, 5.029, 7.848], [6.195, 0.049, 9.853], [2.915, 0.806, 13.095], [4.504, 6.445, 8.04], [2.979, 3.756, 7.743], [7.651, 10.36, 12.968], [3.135, 9.995, 11.08], [9.573, 1.458, 13.705], [4.164, 3.02, 8.568], [6.95, 6.238, 11.638], [10.145, 9.137, 13.597], [4.05, 3.232, 5.42], [1.967, 6.361, 9.768], [5.555, 2.891, 6.004], [0.548, 9.503, 12.188], [9.461, 0.794, 8.85], [3.743, 1.508, 8.976], [9.966, 0.881, 7.321], [4.899, 9.641, 9.503], [0.534, 10.145, 7.008], [2.902, 4.169, 6.152], [2.411, 9.718, 8.748], [6.347, 6.304, 10.118], [6.595, 4.036, 5.492], [3.382, 1.806, 11.873], [0.008, 2.388, 7.044], [1.465, 6.742, 15.599], [5.572, 8.895, 12.114], [1.049, 8.107, 11.665], [3.454, 7.469, 11.82], [0.559, 6.25, 8.859], [9.084, 4.483, 6.091], [3.973, 8.974, 12.093], [1.488, 8.949, 7.662], [4.489, 3.581, 10.052], [8.576, 0.774, 6.511], [6.12, 1.372, 5.829], [6.996, 5.216, 7.792], [7.029, 0.372, 6.765], [2.017, 6.796, 11.373], [2.605, 8.134, 6.776], [6.599, 0.377, 8.39], [6.583, 7.89, 6.319], [8.901, 10.417, 18.173], [2.898, 7.484, 19.993], [6.489, 5.59, 25.572], [1.57, 0.342, 23.766], [4.516, 3.741, 21.425], [2.681, 9.088, 24.048], [8.423, 4.093, 19.911], [9.347, 3.84, 23.568], [5.483, 5.575, 21.749], [1.652, 5.801, 20.198], [1.338, 1.911, 18.499], [9.654, 3.902, 21.463], [4.047, 2.092, 25.537], [1.576, 9.08, 20.331], [0.094, 0.338, 25.154], [4.1, 0.342, 23.572], [9.295, 2.091, 25.528], [2.684, 2.091, 24.057], [7.931, 5.589, 24.045], [9.294, 5.594, 25.524], [6.49, 9.084, 25.573], [3.017, 2.119, 21.917], [1.238, 2.09, 25.58], [5.346, 0.336, 25.157], [4.097, 3.838, 23.573], [0.237, 9.14, 21.816], [0.351, 1.88, 21.331], [6.816, 3.837, 23.766], [4.296, 7.298, 21.47], [5.344, 7.336, 25.151], [8.456, 1.776, 18.273], [5.345, 3.838, 25.158], [7.933, 2.088, 24.05], [8.215, 5.6, 21.92], [2.964, 5.531, 21.774], [1.567, 3.84, 23.767], [5.644, 7.308, 19.95], [5.451, 9.101, 21.854], [9.344, 7.338, 23.561], [6.817, 0.338, 23.763], [5.887, 3.986, 19.895], [5.292, 3.387, 12.475], [7.233, 2.419, 19.802], [0.092, 3.839, 25.156], [6.765, 8.948, 20.375], [2.681, 5.591, 24.051], [1.237, 5.592, 25.574], [9.349, 0.343, 23.566], [5.121, 10.09, 19.588], [4.095, 7.337, 23.567], [6.49, 2.086, 25.577], [4.24, 0.33, 21.446], [8.318, 2.147, 21.731], [0.225, 5.676, 21.709], [9.449, 0.279, 21.418], [5.549, 1.899, 21.291], [1.344, 3.908, 15.773], [0.421, 7.4, 19.895], [2.917, 9.102, 21.924], [0.092, 7.339, 25.148], [8.187, 9.113, 21.953], [1.564, 7.34, 23.756], [4.047, 9.087, 25.523], [7.931, 9.088, 24.043], [6.943, 5.69, 20.236], [7.854, 0.194, 20.033], [6.815, 7.338, 23.755], [1.239, 9.086, 25.573], [9.574, 7.372, 21.491], [9.296, 9.09, 25.518], [4.045, 5.592, 25.528], [9.227, 8.331, 17.598], [0.997, 0.331, 15.727], [7.759, 7.172, 15.497], [4.438, 3.747, 16.584], [6.917, 9.624, 17.817], [5.52, 1.847, 18.566], [1.87, 5.483, 18.138], [0.739, 3.912, 20.122], [10.285, 4.328, 11.469], [1.8, 2.283, 20.128], [8.169, 7.451, 20.081], [7.14, 6.194, 18.068], [5.958, 1.403, 16.12], [10.384, 10.223, 19.542], [3.174, 3.47, 19.834], [7.103, 3.704, 17.37], [6.499, 4.334, 14.729], [2.593, 0.426, 20.111], [6.055, 3.252, 16.128], [3.004, 1.723, 14.389], [1.514, 5.552, 12.225], [10.12, 0.069, 14.741], [5.466, 0.252, 17.824], [8.908, 10.422, 15.983], [5.908, 5.778, 12.778], [8.391, 6.863, 17.028], [9.698, 5.508, 16.898], [2.745, 2.069, 16.465], [1.02, 5.434, 16.567], [3.927, 10.365, 17.139]]}, "structure_after_r2SCAN": {"cell_angstrom": [10.5, 10.5, 31.0], "elements": "O O Si O O O O Si Si O O Si O O O Si O O Si Si Si O O Si O O O Si O O Si Si O O O O O Si Si O O O Si Si O O Si O O Si O O O O O O O O O Si O Si Si O O O O Si Si O O Si Hf O O O Hf Hf O O O Hf O Hf O Hf Hf O O Hf Hf O O O O Hf O O O O Hf Hf O Hf Hf O O O O O O O O O Hf Hf Hf Hf O O O O O Hf O O Hf O O O O Hf O O O Hf Hf O O O Hf O O O O O O O O O O La Mo O O O O O O O O Mo O O Mo Mo O O Mo O La Mo O", "tags": "10001011101011000110110111110011001110110101000100010101111001010000100011221212111121222222212221121212211211221112122212211111111212221122122111111111111111111111111111111", "positions_angstrom": [[8.558, 1.77, 11.185], [0.514, 7.755, 8.218], [7.578, 5.099, 6.256], [5.448, 2.96, 7.611], [10.126, 10.245, 11.122], [6.96, 9.418, 6.039], [7.806, 4.891, 11.978], [8.097, 1.48, 12.701], [3.505, 10.48, 9.563], [1.35, 4.02, 5.672], [1.31, 0.298, 12.954], [0.034, 3.964, 6.656], [0.452, 2.328, 10.499], [3.629, 9.947, 13.46], [3.249, 5.728, 5.902], [6.077, 6.374, 8.51], [7.47, 6.648, 5.683], [9.918, 5.938, 9.963], [9.876, 1.174, 10.363], [3.808, 7.034, 6.666], [4.679, 2.546, 11.308], [7.374, 2.745, 13.28], [5.039, 7.69, 5.838], [7.093, 9.168, 12.023], [7.714, 7.667, 12.083], [7.351, 9.747, 10.544], [5.734, 1.345, 10.827], [6.532, 4.259, 13.031], [6.71, 7.757, 7.943], [0.316, 5.029, 7.848], [6.173, 0.083, 9.856], [2.856, 0.866, 13.138], [4.504, 6.445, 8.04], [2.979, 3.756, 7.743], [7.606, 10.429, 12.987], [3.11, 10.031, 11.089], [9.511, 1.568, 13.672], [4.164, 3.02, 8.568], [6.905, 6.291, 11.647], [10.067, 9.248, 13.714], [4.05, 3.232, 5.42], [1.934, 6.419, 9.816], [5.555, 2.891, 6.004], [0.47, 9.556, 12.287], [9.461, 0.794, 8.85], [3.743, 1.508, 8.976], [9.966, 0.881, 7.321], [4.891, 9.657, 9.52], [0.534, 10.145, 7.008], [2.902, 4.169, 6.152], [2.411, 9.718, 8.748], [6.331, 6.326, 10.121], [6.595, 4.036, 5.492], [3.354, 1.839, 11.911], [0.008, 2.388, 7.044], [1.242, 7.206, 15.664], [5.515, 8.948, 12.16], [0.97, 8.157, 11.764], [3.375, 7.522, 11.892], [0.559, 6.25, 8.859], [9.084, 4.483, 6.091], [3.913, 9.025, 12.137], [1.488, 8.949, 7.662], [4.464, 3.59, 10.054], [8.576, 0.774, 6.511], [6.12, 1.372, 5.829], [6.996, 5.216, 7.792], [7.029, 0.372, 6.765], [1.941, 6.849, 11.425], [2.605, 8.134, 6.776], [6.599, 0.377, 8.39], [6.583, 7.89, 6.319], [8.534, 10.852, 18.225], [2.534, 7.942, 20.091], [6.142, 6.073, 25.677], [1.223, 0.825, 23.871], [4.159, 4.242, 21.528], [2.334, 9.572, 24.153], [8.058, 4.553, 20.004], [9.0, 4.324, 23.672], [5.132, 6.063, 21.852], [1.292, 6.243, 20.306], [1.144, 2.434, 18.57], [9.28, 4.365, 21.559], [3.7, 2.575, 25.641], [1.206, 9.547, 20.432], [-0.252, 0.822, 25.258], [3.753, 0.826, 23.677], [8.949, 2.575, 25.632], [2.337, 2.575, 24.162], [7.584, 6.072, 24.149], [8.947, 6.078, 25.628], [6.144, 9.568, 25.677], [2.658, 2.621, 22.003], [0.891, 2.573, 25.685], [4.999, 0.819, 25.262], [3.751, 4.322, 23.678], [-0.119, 9.63, 21.918], [-0.003, 2.336, 21.398], [6.47, 4.32, 23.87], [3.935, 7.786, 21.564], [4.997, 7.82, 25.255], [8.123, 2.213, 18.345], [4.998, 4.321, 25.263], [7.586, 2.572, 24.155], [7.865, 6.067, 22.018], [2.607, 6.028, 21.906], [1.22, 4.323, 23.872], [5.282, 7.788, 20.052], [5.096, 9.584, 21.954], [8.998, 7.822, 23.666], [6.47, 0.821, 23.868], [5.525, 4.458, 20.006], [5.235, 3.434, 12.493], [6.874, 2.883, 19.866], [-0.255, 4.323, 25.26], [6.408, 9.435, 20.462], [2.334, 6.075, 24.155], [0.89, 6.075, 25.679], [9.002, 0.827, 23.67], [4.734, 10.58, 19.704], [3.748, 7.82, 23.671], [6.143, 2.569, 25.681], [3.881, 0.804, 21.545], [7.961, 2.627, 21.84], [-0.127, 6.135, 21.812], [9.086, 0.758, 21.508], [5.175, 2.374, 21.369], [1.028, 4.388, 15.803], [0.065, 7.861, 20.025], [2.562, 9.568, 22.022], [-0.255, 7.822, 25.252], [7.832, 9.595, 22.052], [1.217, 7.823, 23.86], [3.7, 9.571, 25.628], [7.584, 9.572, 24.147], [6.584, 6.165, 20.328], [7.494, 0.693, 20.147], [6.468, 7.822, 23.86], [0.892, 9.57, 25.677], [9.221, 7.845, 21.594], [8.949, 9.573, 25.623], [3.699, 6.075, 25.633], [8.89, 8.709, 17.708], [0.822, 0.602, 15.771], [7.168, 7.814, 15.662], [4.2, 4.041, 16.368], [6.579, 10.012, 18.025], [5.156, 2.314, 18.639], [1.317, 5.985, 18.21], [0.339, 4.366, 20.208], [10.23, 4.331, 11.449], [1.469, 2.787, 20.232], [7.806, 7.927, 20.202], [6.826, 6.629, 18.187], [5.867, 1.698, 16.273], [10.006, 10.668, 19.611], [2.773, 4.095, 19.98], [6.731, 4.15, 17.482], [6.53, 4.429, 14.728], [2.204, 0.913, 20.251], [5.868, 3.54, 16.163], [2.902, 1.808, 14.422], [1.422, 5.593, 12.252], [9.96, 0.229, 14.803], [5.136, 0.697, 17.936], [8.713, 10.715, 16.04], [5.844, 5.823, 12.766], [7.974, 7.337, 17.059], [9.276, 6.041, 16.613], [2.396, 2.51, 16.367], [0.632, 5.921, 16.566], [3.606, 10.877, 17.214]]}, "run_times": ["melt and quench of 2 cells with the learned potential PET-MAD, 64 runs (173 atoms): 2,351 to 5,609 s each on 4 vCPUs (AMD EPYC, Intel Xeon).", "r²SCAN relaxation, 127 runs (173 atoms): 161 to 933 s each on 16 vCPUs (AMD EPYC, Intel Xeon).", "HSE06 single point, 4 runs (173 atoms): 524 to 1,061 s each on 16 vCPUs (AMD EPYC, Intel Xeon)."]}